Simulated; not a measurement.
{"formula": "ZrTi2Pd4Sb4", "space_group": "I-42m", "property": "effective masses", "method": {"name": "r²SCAN without spin–orbit coupling or phonons, as the bare bands' conductivity masses, averaged over each edge's carriers at 300 K", "program": "The DFT code and BoltzTraP2 26.3.1", "known_error": "In our tests against HSE06 with spin–orbit coupling, r²SCAN's mean masses were 8% off for the electrons of 12 semiconductors and 13% off for the holes of nine, which were mostly too light."}, "notes": ["A carrier's mass is the harmonic mean over directions.", "The distance to the next band is the least at one k-point, among the states within 0.1 eV of the edge.", "Spin–orbit coupling on its heavy atoms can change the masses markedly.", "Spin–orbit coupling splits a degenerate valence top, and can make the holes' density-of-states mass lighter.", "Coordinates of k are in the reciprocal axes of the conventional cell."], "caution": "The crystal's structure or ground state is in some doubt; see the notes after the results.", "values": {"electron_mass_mₑ": 1.6, "electron_masses_by_direction_mₑ": {"in the ab plane": 2.9, "along c": 0.84}, "electron_density_of_states_mass_mₑ": 4.2, "effective_density_of_conduction_states_at_300_K_per_cm3": 2.2e+20, "conduction_bottom_at": "near k = (0.11, 0, 1)", "distance_to_the_next_conduction_band_eV": 0.0, "hole_mass_mₑ": 0.98, "hole_masses_by_direction_mₑ": {"in the ab plane": 0.95, "along c": 1.1}, "hole_density_of_states_mass_mₑ": 2.6, "effective_density_of_valence_states_at_300_K_per_cm3": 1e+20, "valence_top_at": "Γ", "distance_to_the_next_valence_band_eV": 0.0}, "structure": {"cell": {"a": 6.244, "c": 12.281}, "sites": [["Zr", "2a", 0, 0, 0], ["Ti", "4d", 0, 0.5, 0.25], ["Pd", "8i", 0.2415, 0.2415, 0.1325], ["Sb", "4c", 0, 0.5, 0], ["Sb", "4e", 0, 0, 0.2607]], "relaxed_in": "r²SCAN", "starting_structure": "a calculated one from the Open Quantum Materials Database"}, "ground_state": {"method": "r²SCAN", "program": "dft", "energy_above_hull_meV_per_atom": 9, "magnetic_order": "none"}, "notes_on_the_results": {"notes": ["Two bands meet at the valence top.", "The remaining notes are on the crystal's structure and ground state.", "Without spin–orbit coupling, a narrow gap in r²SCAN of a compound of Sb, Te, Hg or Tl can be too wide as well as too narrow."]}, "run_times": {"this_property": ["r²SCAN single point with band energies, 2 runs (11 atoms, 5×5×5 k-mesh): 15 s (bands at 1 k-point) and 24 s (bands at 30 k-points) on 4 vCPUs (AMD EPYC).", "r²SCAN single point with band energies, 5 runs (11 atoms, 5×5×5 k-mesh): from 19 s (bands at 224 k-points) to 38 s (bands at 320 k-points) on 16 vCPUs (AMD EPYC), summing to 2.2 min.", "BoltzTraP2, band interpolation and Boltzmann transport (11 atoms, 9 bands, 653 irreducible k-points): 25 s on 4 vCPUs (AMD EPYC).", "Together these used 40 vCPU-minutes."]}}